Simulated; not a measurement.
{"formula": "K2Cd2SeS2", "space_group": "C2/m", "property": "band gap", "method": {"name": "HSE06, without phonons or spin–orbit coupling, but for the values that name the coupling", "program": "dft", "known_error": "In our tests on 150 semiconductors to which it gave 1 to 4 eV, HSE06 missed the measured gap by 0.3 eV on average, and was up to about 1 eV too narrow in ionic ones."}, "notes": ["Coordinates of k are in the reciprocal axes of the conventional cell."], "structure": {"cell": {"a": 13.958, "b": 4.124, "c": 8.219, "beta": 122.86}, "sites": [["K", "4i", 0.4507, 0, 0.245], ["Cd", "4i", 0.201, 0, 0.3113], ["Se", "2a", 0, 0, 0], ["S", "4i", 0.1711, 0, 0.6065]], "relaxed_in": "r²SCAN+rVV10", "starting_structure": "a calculated one from the Alexandria database"}, "values": {"band_gap_eV": 1.78, "gap_type": "indirect", "valence_top_at": "zone-boundary point k = (0, 0, 0.5)", "conduction_bottom_at": "Γ", "least_direct_gap_eV": 1.82, "least_direct_gap_at": "Γ", "band_gap_with_spin_orbit_eV": 1.77}, "ground_state": {"method": "r²SCAN+rVV10", "program": "dft", "energy_above_hull_meV_per_atom": 53, "band_gap_eV": 1.22, "magnetic_order": "none"}, "notes_on_the_results": {"notes": ["The gap with spin–orbit coupling is HSE06's, less the 0.01 eV that the coupling takes from the gap in r²SCAN on this structure."]}, "run_times": {"this_property": ["HSE06 single point with band energies (7 atoms, 108 k-points, bands at 2 k-points): 36 s on 16 vCPUs (Intel Xeon).", "r²SCAN single point, 2 runs (7 atoms): 8 s (48 k-points) and 20 s (225 k-points) on 4 vCPUs (Intel Xeon).", "r²SCAN single point with band energies, 2 runs (7 atoms, 48 k-points): 12 s (bands at 21 k-points) and 23 s (bands at 93 k-points) on 4 vCPUs (Intel Xeon).", "r²SCAN+SOC single point with band energies (7 atoms, 48 k-points, with a search for the band edges over many further k-points): 16 s on 16 vCPUs (Intel Xeon).", "Together these used 18 vCPU-minutes.", "Of these, the runs added for a study of the band edges with spin–orbit coupling (methods run: r²SCAN, r²SCAN+SOC) used 8.5 vCPU-minutes.", "A calculation may also rest on runs that weren't added for it."]}}